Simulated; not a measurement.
{"title": "The residual resistivity of Al3Ti (D022) with O between the sites, 12.0 for each 100 of all its sites", "composition, at.%": {"Ti": 22.3, "Al": 67.0, "O": 10.7}, "the perfect crystal": "Al3Ti (D022), I4/mmm (139)", "series": ["The residual resistivity of Al3Ti (D022) with O between the sites", "The residual resistivity of Al3Ti (D022) with defects, about 12 for each 100 of all the crystal's sites", "The residual resistivity of conductors with O between the sites, about 12 for each 100 of all the crystal's sites"], "method": "The Kubo–Greenwood formula, summed by our own script on the levels and velocities of plane-wave PAW DFT in VASP 6.6.1, in r²SCAN, PBEsol and LDA, all on structures that PBEsol relaxed at 520 eV on 2×2×2 k-points. Each method has one self-consistent run on each cell, on 8 other inequivalent k-points, at 400 eV, with a Gaussian smearing of 0.1 eV and the PBE PAW datasets O, Al and Ti_pv. The runs have no spin, and no moments were tried. A periodic cell conducts perfectly by itself, so each one's conductivity, as a mean over directions, was summed with an added scattering rate η of 0.1 to 0.5 eV (a Lorentzian's half width), and fitted to 1/(ρ + aη) + cη. The result is the cells' mean ρ, and the extrapolation is our own. The atoms are at rest, so it leaves out phonons, as well as grain boundaries, surfaces, spin–orbit coupling and localisation beyond the cell.", "structures found by": "Three supercells of different shapes each had 48 Ti and 144 Al sites. In each, 23 O atoms were put at random, but at least 2.45 Å apart, on images of one place. That place is the lowest that the learned potential PET-MAD found for a lone one, by relaxing it from 7 holes and points between neighbours. Each cell was shaken and relaxed on PET-MAD, and PBEsol then relaxed its atoms and its cell. The disorder is frozen in, and wasn't annealed. We didn't calculate whether the crystal would hold so much, or would hold it in this form, so a real film may instead have other defects, clusters or a second phase.", "our tests": "We compared about 680 of our results with about 3 defects for each 100 sites, in PBEsol, with the dilute limit by another method and program, which they needn't match exactly. In hosts with ample carriers, about 530 defects with no spin gave a median of 0.99 times that limit, with four fifths between 0.78 and 1.22 times, and all between 0.3 and 2.5. Another 70 weak scatterers, whose limit is under 5 µΩ·cm, gave 0.8 to 2.3 times, and 34 that were run with spin 0.2 to 1.9. In semimetals and other hosts with few carriers, 46 gave 0.1 to 3.3 times. That leaves out the cases that we call unresolved and ten whose guests lay in another place, and no larger amount was compared. The functionals share these errors, so their spread is no bound on them.", "lab check": "This method narrowly passed its lab check on crystals. r²SCAN (or PBEsol, for three with moments) was off by a factor of 1.32 on average, where our limit for passing is 1.35, against the measured residual resistivities of 21 crystals with 2 to 26% of vacancies or solutes. It gave 0.6 to 1.3 times the measured value, but 3.5 times for one nitride whose perfect crystal is unstable. It put in the right order all ten pairs that differ only in amount, and whose measured values differ by over 20%. None had interstitials or exchanged atoms, and none was of NiAl, TiN, Ru, Mo, Rh or Ir.", "results": {"r²SCAN": {"the residual resistivity, in µΩ·cm": 184, "the same from each cell alone, µΩ·cm": [171, 183, 196], "the same from η of 0.2 to 0.6 eV, µΩ·cm": 189, "the same for the perfect crystal, which should give zero, µΩ·cm": 2.1, "states at the Fermi level, per eV and atom": 0.43, "the perfect crystal's states there": 0.4}, "PBEsol": {"the residual resistivity, in µΩ·cm": 180, "the same from each cell alone, µΩ·cm": [169, 179, 192], "the same from η of 0.2 to 0.6 eV, µΩ·cm": 186, "the same for the perfect crystal, which should give zero, µΩ·cm": 2.6, "states at the Fermi level, per eV and atom": 0.47, "the perfect crystal's states there": 0.42}, "LDA": {"the residual resistivity, in µΩ·cm": 180, "the same from each cell alone, µΩ·cm": [170, 179, 192], "the same from η of 0.2 to 0.6 eV, µΩ·cm": 187, "the same for the perfect crystal, which should give zero, µΩ·cm": 2.7, "states at the Fermi level, per eV and atom": 0.48, "the perfect crystal's states there": 0.43}}, "the methods' range, as % of their mean": 2, "the resistivity over the number of defects for each 100 of all the sites, µΩ·cm": {"r²SCAN": 15, "PBEsol": 15, "LDA": 15}, "each element's rough share of the states at the Fermi level within the atoms' spheres, in r²SCAN, %": {"Ti": 85, "Al": 11, "O": 4}, "the relaxed cells, in PBEsol": {"density, g/cm³": 3.43, "the perfect crystal's density, g/cm³": 3.43, "swelling over the perfect crystal with as many sites, % by volume (unsure by 0.5 points or more)": 6.1, "a guest's mean number of host atoms within 1.25 times its distance from the second nearest": {"Al": 2.6, "Ti": 1.9}, "the largest principal strain of any cell against the perfect crystal, at equal volumes, % (unsure by up to 2 points)": 1.6, "rms move of the atoms from their sites, Å": 0.17, "shortest and typical distance from an atom of the first element to the nearest of the second, Å": {"O–O": [2.37, 2.61], "O–Ti": [2.0, 2.12], "O–Al": [1.77, 1.83], "Ti–Ti": [3.32, 3.75], "Ti–Al": [2.56, 2.67], "Al–Al": [2.58, 2.7]}}, "the first cell": {"vectors, Å": [[-7.703, 7.786, -8.756], [3.865, 11.74, 8.8], [11.573, 3.897, -8.769]], "atoms, Å": [["O", 1.99, 7.84, 3.76], ["O", 3.95, 21.03, -5.0], ["O", 5.91, 15.46, -5.06], ["O", 0.13, 13.71, -4.96], ["O", 7.73, 21.44, -8.17], ["O", 9.49, 8.0, -5.06], ["O", 1.71, 11.87, -3.68], ["O", 1.81, 11.86, -9.49], ["O", 9.02, 11.75, -3.66], ["O", 0.22, 5.78, 0.32], ["O", -1.39, 3.93, -3.69], ["O", 3.84, 9.12, -12.43], ["O", -0.75, 8.75, -7.41], ["O", 0.16, 9.82, -9.39], ["O", -0.95, 12.89, -2.99], ["O", 1.78, 8.33, -8.0], ["O", 7.68, 13.57, -4.95], ["O", -0.14, 6.16, -3.76], ["O", 7.46, 13.66, -0.37], ["O", 7.79, 9.98, -5.01], ["O", 7.54, 9.73, -9.39], ["O", 6.51, 7.85, -5.15], ["O", -1.4, 15.42, -3.59], ["Al", 3.92, 11.87, -13.27], ["Al", 11.59, 5.85, -6.64], ["Al", -5.73, 7.86, -6.57], ["Al", -1.84, 9.68, -8.67], ["Al", 5.77, 3.95, -2.25], ["Al", 0.07, 9.75, -11.21], ["Al", -3.9, 7.85, -4.38], ["Al", -3.82, 9.73, -6.57], ["Al", -2.01, 7.68, -6.54], ["Al", 9.56, 9.77, -8.9], ["Al", -2.01, 7.88, -2.15], ["Al", 0.04, 5.85, -1.99], ["Al", -0.11, 7.89, -4.4], ["Al", -0.04, 10.04, -6.32], ["Al", 1.89, 7.77, -6.28], ["Al", 1.9, 10.0, -8.71], ["Al", 2.04, 11.78, -11.31], ["Al", 3.84, 9.69, -10.71], ["Al", 11.5, 7.83, -4.29], ["Al", 11.63, 9.75, -6.54], ["Al", -5.73, 11.61, -6.58], ["Al", 2.08, 5.78, -0.08], ["Al", 1.94, 7.86, -2.09], ["Al", 3.83, 5.83, -2.24], ["Al", 3.71, 7.79, -4.27], ["Al", 3.87, 9.73, -6.48], ["Al", 5.75, 7.77, -6.81], ["Al", 5.73, 9.72, -8.7], ["Al", 5.69, 11.75, -11.04], ["Al", 7.61, 9.69, -11.26], ["Al", -3.87, 11.67, -4.34], ["Al", 3.82, 5.81, 2.08], ["Al", -2.01, 11.73, -6.59], ["Al", 5.66, 5.92, -0.05], ["Al", 5.69, 7.82, -2.1], ["Al", 7.65, 5.98, -2.26], ["Al", 7.9, 8.05, -4.04], ["Al", 7.72, 9.83, -6.83], ["Al", 9.58, 7.72, -6.89], ["Al", 1.94, 13.65, -8.69], ["Al", 1.95, 15.6, -10.77], ["Al", 3.89, 13.75, -11.03], ["Al", -1.89, 9.78, -0.02], ["Al", -2.0, 11.63, -2.11], ["Al", -0.04, 9.72, -2.13], ["Al", -0.09, 11.84, -4.27], ["Al", -0.05, 13.69, -6.8], ["Al", 1.99, 11.64, -6.63], ["Al", 11.85, 11.79, -4.16], ["Al", 0.02, 9.81, 2.14], ["Al", 1.97, 7.87, 1.92], ["Al", 1.96, 9.8, 0.03], ["Al", 1.94, 11.72, -1.85], ["Al", 3.83, 9.75, -2.12], ["Al", 3.75, 11.6, -4.47], ["Al", 3.81, 13.62, -6.65], ["Al", 5.68, 11.72, -6.72], ["Al", 5.75, 13.65, -8.82], ["Al", 5.79, 15.61, -10.95], ["Al", 7.66, 13.64, -10.97], ["Al", 5.78, 17.56, -8.82], ["Al", 5.83, 19.55, -10.76], ["Al", -3.94, 13.67, -2.18], ["Al", 3.73, 7.85, 4.47], ["Al", 3.88, 9.86, 2.17], ["Al", 5.65, 7.82, 2.1], ["Al", 5.75, 9.74, 0.07], ["Al", 5.75, 11.61, -2.18], ["Al", 7.65, 9.66, -1.94], ["Al", 7.38, 11.7, -4.4], ["Al", 7.77, 13.62, -6.82], ["Al", 9.79, 11.71, -6.79], ["Al", 0.19, 15.58, -4.43], ["Al", -0.02, 17.46, -6.53], ["Al", 2.04, 15.64, -6.6], ["Al", 1.96, 17.5, -8.68], ["Al", 9.66, 11.71, -1.94], ["Al", 11.59, 9.8, -2.18], ["Al", -1.91, 13.6, 0.09], ["Al", -1.91, 15.69, -1.88], ["Al", 0.12, 13.71, -1.75], ["Al", 11.57, 15.61, -4.34], ["Al", -0.02, 13.63, 2.25], ["Al", 1.94, 11.72, 2.23], ["Al", 1.98, 13.68, 0.17], ["Al", 1.92, 15.56, -2.15], ["Al", 3.92, 13.68, -2.04], ["Al", 3.95, 15.69, -4.25], ["Al", 3.86, 17.61, -6.58], ["Al", 5.77, 15.64, -6.88], ["Al", 13.57, 13.68, -0.12], ["Al", 13.53, 15.62, -2.19], ["Al", 3.86, 9.79, 6.45], ["Al", 3.9, 11.76, 4.41], ["Al", 3.85, 13.65, 2.27], ["Al", 5.84, 11.71, 2.24], ["Al", 5.71, 13.66, 0.25], ["Al", 5.74, 15.67, -2.11], ["Al", 7.59, 13.68, -2.21], ["Al", 7.68, 15.48, -4.3], ["Al", 7.77, 17.5, -6.65], ["Al", 9.67, 15.58, -6.57], ["Al", -1.93, 17.6, -0.05], ["Al", -1.87, 19.46, -2.16], ["Al", 0.1, 17.61, -2.13], ["Al", 0.04, 19.46, -4.31], ["Al", 7.79, 13.66, 2.41], ["Al", 9.56, 11.64, 2.16], ["Al", 9.62, 13.65, 0.17], ["Al", 9.63, 15.53, -2.18], ["Al", 11.59, 13.67, -2.19], ["Al", 3.88, 19.34, -4.31], ["Al", 11.67, 13.66, 1.97], ["Al", 5.87, 19.36, -6.6], ["Al", 11.38, 19.44, -4.46], ["Al", -3.96, 5.8, -6.61], ["Al", 1.85, 15.61, 2.17], ["Al", 1.88, 17.54, 0.06], ["Al", 1.97, 19.52, -2.2], ["Al", 3.79, 17.5, -2.16], ["Al", 9.61, 5.7, -8.83], ["Al", -1.91, 3.78, -1.98], ["Al", 0.08, 1.84, -2.16], ["Al", 0.13, 3.8, -4.64], ["Al", 0.01, 5.69, -6.66], ["Al", 5.87, 15.58, 2.21], ["Al", 5.81, 17.42, 0.0], ["Al", 1.88, 7.58, -11.06], ["Al", 7.72, 17.48, -2.22], ["Al", 7.73, 19.28, -4.5], ["Al", 7.72, 21.57, -6.35], ["Al", 9.61, 19.44, -6.54], ["Al", -5.71, 9.73, -8.79], ["Al", 1.93, 3.85, -2.21], ["Al", -3.83, 9.71, -10.96], ["Al", 3.87, 3.91, -4.36], ["Al", 3.84, 5.86, -6.56], ["Al", 5.76, 3.9, -6.59], ["Al", 5.78, 5.79, -8.79], ["Al", 5.75, 7.61, -10.96], ["Al", 11.56, 17.51, -2.19], ["Al", 7.64, 4.1, -4.34], ["Al", 7.69, 5.76, -6.73], ["Al", 9.62, 3.98, -6.59], ["Ti", 0.05, 0.08, -0.01], ["Ti", -1.93, 9.74, -13.12], ["Ti", -3.87, 7.77, -8.78], ["Ti", -2.07, 5.77, -4.46], ["Ti", 0.06, 7.58, -8.85], ["Ti", 2.01, 9.85, -13.17], ["Ti", -0.02, 3.73, -0.03], ["Ti", 1.91, 5.81, -4.4], ["Ti", 3.73, 7.77, -8.82], ["Ti", 5.73, 9.79, -13.2], ["Ti", -3.78, 11.63, -8.8], ["Ti", 5.75, 6.01, -4.43], ["Ti", 7.7, 7.66, -8.79], ["Ti", 9.63, 5.88, -4.4], ["Ti", -1.98, 9.79, -4.33], ["Ti", -0.16, 11.88, -8.72], ["Ti", 0.04, 7.88, -0.03], ["Ti", 1.84, 9.72, -4.36], ["Ti", 3.93, 11.69, -8.82], ["Ti", 5.78, 13.73, -13.18], ["Ti", 5.76, 17.41, -13.21], ["Ti", 3.81, 7.83, 0.01], ["Ti", 5.65, 9.65, -4.32], ["Ti", 7.68, 11.8, -8.77], ["Ti", -0.01, 15.55, -8.69], ["Ti", 9.88, 10.07, -4.45], ["Ti", -2.16, 13.73, -4.46], ["Ti", 0.05, 11.71, 0.08], ["Ti", 2.21, 13.79, -4.37], ["Ti", 3.87, 15.6, -8.78], ["Ti", 1.96, 9.94, 4.38], ["Ti", 3.89, 11.73, 0.04], ["Ti", 5.52, 13.53, -4.3], ["Ti", 7.72, 15.59, -8.77], ["Ti", -1.91, 17.48, -4.38], ["Ti", 7.71, 11.59, 0.02], ["Ti", 9.82, 13.53, -4.43], ["Ti", 3.89, 19.54, -8.7], ["Ti", -0.04, 15.64, 0.07], ["Ti", 1.95, 17.49, -4.38], ["Ti", 1.89, 13.67, 4.41], ["Ti", 3.86, 15.6, 0.04], ["Ti", 5.8, 17.55, -4.38], ["Ti", 7.75, 19.39, -8.78], ["Ti", 5.83, 13.64, 4.42], ["Ti", 7.75, 15.67, 0.05], ["Ti", 9.59, 17.39, -4.37], ["Ti", 11.57, 15.55, 0.01]]}, "run_times": ["relaxations with the learned potential PET-MAD, and not DFT, 5 runs (57 to 215 atoms): 29 to 103 s each on 4 vCPUs (AMD EPYC, Intel Xeon).", "PBEsol relaxation, in VASP, 6 runs (192 to 215 atoms): 776 to 8,208 s each on 32 vCPUs (AMD EPYC).", "r²SCAN single point with optical matrix elements, in VASP, 6 runs (192 to 215 atoms): 1,180 to 3,034 s each on 32 vCPUs (AMD EPYC, Intel Xeon).", "PBEsol single point with optical matrix elements, in VASP, 6 runs (192 to 215 atoms): 611 to 2,182 s each on 32 vCPUs (AMD EPYC, Intel Xeon).", "LDA single point with optical matrix elements, in VASP, 6 runs (192 to 215 atoms): 654 to 2,507 s each on 32 vCPUs (AMD EPYC, Intel Xeon)."]}